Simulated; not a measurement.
{"formula": "Zr4GeSi3", "space_group": "Pm", "property": "band gap", "method": {"name": "HSE06, without phonons or spin–orbit coupling", "program": "dft", "known_error": "In our tests HSE06 closed several narrow gaps, of up to 0.3 eV, and an optical one of 0.75 eV. A zero can also be false where the real crystal has a lower symmetry."}, "structure": {"cell": {"a": 5.34, "b": 3.818, "c": 7.038, "beta": 90.06}, "sites": [["Zr", "1a", 0, 0, 0], ["Zr", "1a", 0.2453, 0, 0.5047], ["Zr", "1b", 0.4946, 0.5, 0.8486], ["Zr", "1b", 0.7457, 0.5, 0.3593], ["Ge", "1a", 0.5149, 0, 0.1334], ["Si", "1a", 0.7346, 0, 0.6362], ["Si", "1b", 0.0067, 0.5, 0.7211], ["Si", "1b", 0.2244, 0.5, 0.2244]], "relaxed_in": "r²SCAN", "starting_structure": "a calculated one from the Open Quantum Materials Database"}, "values": {"band_gap_eV": 0.0}, "ground_state": {"method": "r²SCAN", "program": "dft", "energy_above_hull_meV_per_atom": 5, "band_gap_eV": 0.0, "magnetic_order": "none"}, "run_times": {"this_property": ["HSE06 single point with band energies (8 atoms, 96 k-points, bands at 14 k-points): 3.3 min on 16 vCPUs (AMD EPYC)."]}}